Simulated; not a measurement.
{"formula": "Cd4Se3S", "space_group": "Pmn2_1", "property": "point defect", "of": {"defect": "Se on Cd's site", "site": ["Cd", "2a", 0, 0.83, 0.4846]}, "method": {"name": "r²SCAN+rVV10 supercell at one k-point, searched from several starting structures in PBEsol, corrected for its size, and set against HSE06's band edges", "program": "VASP 6.6.1, with our DFT code for the band edges and the permittivity, and pydefect 0.10.1 for the correction", "known_error": "This sort of defect wasn't checked systematically, but donors' levels deeper than 0.1 eV were 0.4 eV from measured ones on average, and anion vacancies' 0.6 eV; formation energies were 0.5 eV off for Schottky and Frenkel pairs, nearly all in halides, and a like calculation of neutral oxygen vacancies was 0.8 eV off."}, "notes": ["Charges from +4 to −2 were calculated, in a supercell of 48 atoms whose images lie 10.2 Å apart. There, at one mean-value k-point, away from Γ, VASP relaxed 24 defect structures with PBEsol, and then, with r²SCAN+rVV10, the best at each charge that the defect held. A relaxation stops, often at its first step in the second functional, once it is predicted to gain under 4 meV more in the first or 8 meV in the second, and that gain is counted. One that runs out of steps may have up to 50 meV left. The size correction (after Kumagai and Oba) uses a static permittivity of 9.2 to 9.8 by axis. Of three sites it is on the one that is lowest at a charge of +4, by 0.10 and 0.17 eV in PBEsol. Its other charges were started only there, and on another site its levels may differ.", "The remaining notes are on the crystal's structure and ground state.", "The gap in r²SCAN+rVV10 is typically 20 to 30% too narrow, by our tests."], "caution": "Some of these results are doubtful; see the notes after them.", "structure": {"cell": {"a": 8.544, "b": 7.399, "c": 6.966}, "sites": [["Cd", "2a", 0, 0.1551, 0], ["Cd", "2a", 0, 0.83, 0.4846], ["Cd", "4b", 0.2437, 0.6707, 0.0009], ["Se", "2a", 0, 0.1633, 0.6203], ["Se", "4b", 0.2491, 0.3324, 0.1211], ["S", "2a", 0, 0.8316, 0.1202]], "relaxed_in": "r²SCAN+rVV10", "starting_structure": "a calculated one from the Alexandria database"}, "values": {"host_band_gap_eV": 1.72, "stable_charges": [2, 1, 0, -2], "further_charges_may_be_stable": true, "transition_levels": [{"charges": "+2/+1", "above_valence_band_eV": 0.2, "below_conduction_band_eV": 1.52}, {"charges": "+1/0", "above_valence_band_eV": 0.54, "below_conduction_band_eV": 1.19}, {"charges": "0/-2", "above_valence_band_eV": 1.59, "below_conduction_band_eV": 0.13}], "formation_energy_with_fermi_level_at_valence_band_top_eV": {"+2": 0.78, "+1": 0.97, "0": 1.51, "-1": 3.16, "-2": 4.69}, "formation_energy_with_fermi_level_in_mid_gap_eV": 1.51, "growth_for_these_energies": {"favours_the_defect": "most", "chemical_potentials_from_elements_at_0_K_eV": {"Se": 0.0, "Cd": -1.45}, "in_equilibrium_with": ["elemental Se", "solid CdS from the Materials Project"]}, "opposite_growth": {"chemical_potentials_from_elements_at_0_K_eV": {"Se": -1.45, "Cd": 0.0}, "in_equilibrium_with": ["elemental Cd", "solid CdS from the Materials Project"], "adds_to_formation_energy_eV": 2.91}, "unpaired_electrons": {"+2": 0, "+1": 1, "0": 0, "-2": 0}, "capture_of_a_carrier": {"charge_before": 1, "captures": "electron", "zero_phonon_line_eV": 1.19, "relaxation_energy_eV": 0.49, "mean_phonon_energy_meV": 20, "huang_rhys_factor": 25.1, "classical_barrier_to_nonradiative_capture_eV": 0.25, "emission_peak_if_radiative_eV": 0.7, "emission_width_at_300_K_eV": 0.38}}, "ground_state": {"method": "r²SCAN+rVV10", "program": "our DFT code", "energy_above_hull_meV_per_atom": 2, "magnetic_order": "none"}, "notes_on_the_results": {"notes": ["Aligned by the mean electrostatic potential, HSE06's valence-band top lies 0.29 eV below r²SCAN+rVV10's, and its conduction-band bottom 0.25 eV above r²SCAN+rVV10's, whose gap is 1.19 eV with the supercell's settings. Unless it is said below, a deep level stays put while those edges move, so its depth changes by that edge's shift.", "The level (0/−2) takes more than one electron at once, but there the charge −1 lies 0.06 eV higher, so near that a negative U isn't shown.", "At a charge of +2, it has 1 S at 2.44 Å and 3 Se at 2.53 to 2.62 Å, where Cd had 1 S at 2.54 Å and 3 Se at 2.64 Å. At a charge of +1, with one unpaired electron and 78% of the atoms' spin on two Se, it has 1 S at 2.45 Å and 3 Se at 2.55 to 3.09 Å, where Cd had 1 S at 2.54 Å and 3 Se at 2.64 Å, and lies 0.5 Å off the site. At a charge of 0, it has 1 S at 2.45 Å and 2 Se at 2.58 Å, where Cd had 1 S at 2.54 Å and 3 Se at 2.64 Å (of which 1 Se is now 3.40 Å away), and lies 0.9 Å off the site. At a charge of −2, it has 2 Se at 2.54 to 2.88 Å and 2 Cd at 2.72 Å, where Cd had 1 S at 2.54 Å and 3 Se at 2.64 Å (of which 1 Se is now 3.54 Å away and 1 S is now 3.75 Å away), and lies 1.9 Å off the site, and one Se atom has moved 1.4 Å away from the defect's site.", "These energies put the crystal 2 meV per atom above its competing phases of other formulas, which is within the functional's error, so it is taken as level with them, which narrows the chemical potentials' range or fixes them.", "At a charge of +1 the defect can capture an electron from the conduction-band bottom, which frees 1.19 eV. The atoms then move, by 4.1 amu^½ Å in mass-weighted distance, and give 0.49 eV to phonons, so the emission peaks at 0.70 eV. Of that relaxation, 0.09 eV is the correction for the cell's size, mostly for the ions' polarisation beyond it. The motion and its forces are only those within the cell. By the forces that set off that motion, the phonons' mean energy is 20 meV, and so the Huang–Rhys factor is 25. That makes the band 0.23 eV wide at half its height in the cold, and 0.38 eV at 300 K. The two states' parabolas cross 0.25 eV up, which is the classical barrier to capture without light. Any error in HSE06's gap passes into these energies. Stiff modes rule the phonons' mean energy, so the Huang–Rhys factor is a lower bound. In our tests in GaN, this method's emission peaks were 0.15 to 0.9 eV too low.", "That near the valence-band top, and at so high a charge, (+2/+1) may not lie in the gap at all, given the error of the correction for the cell's size. That near the conduction-band bottom, and at so high a charge, (0/−2) may not lie in the gap at all, given the error of the correction for the cell's size.", "The level (+2/+1) lies inside r²SCAN's own valence band, and would leave the gap if it moved with that edge to HSE06's. The level (0/−2) lies inside r²SCAN's own conduction band, and would leave the gap if it moved with that edge to HSE06's. Places off the site weren't searched at a charge of +4, and so small an ion may lie lower at one. Only the nearest neighbours are listed, so longer bonds may be left out."]}, "run_times": {"this_property": ["Our DFT code, r²SCAN single point, 2 runs (16 atoms): 14 s (24 k-points) and 53 s (96 k-points) on 4 vCPUs (AMD EPYC).", "Our DFT code, r²SCAN single point with band energies (16 atoms, 24 k-points, bands at 54 k-points): 22 s on 16 vCPUs (AMD EPYC).", "Our DFT code, r²SCAN single point with band energies, 2 runs (16 atoms, bands at 4 k-points): 22 s (24 k-points) and 43 s (54 k-points) on 4 vCPUs (AMD EPYC).", "Our DFT code, HSE06 single point (16 atoms, 36 k-points): 3.8 min on 16 vCPUs (AMD EPYC).", "Our DFT code, r²SCAN DFPT Γ-point phonons, permittivity and Born charges with their ground state (16 atoms, 54 k-points, 250-point k-mesh for the density and further k-points of its own for the field's response): 6.5 min on 16 vCPUs (AMD EPYC).", "pydefect, finite-size charge corrections, 24 runs: 2 to 3 s each on 4 vCPUs, summing to 53 s.", "Its runs, timed or not, include those on the perfect crystal, and any on an element, but not those behind its hull of competing phases."]}}